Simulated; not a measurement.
{"formula": "Cu2CdGeTe3S", "space_group": "Cm", "property": "point defect", "of": {"defect": "Te vacancy", "site": ["Te", "2a", 0.6253, 0, 0.1921]}, "method": {"name": "DD-RSH-CAM supercell at one k-point, with the atoms held where r²SCAN+rVV10 left them after a search in PBEsol, and corrected for its size", "program": "VASP 6.6.1, with our DFT code for the band gap and the permittivities, and pydefect 0.10.1 for the correction", "known_error": "Seven anion vacancies' levels were 0.2 eV from measured ones on average."}, "notes": ["Those differ slightly, which adds to the error of any difference between the runs, and can by itself fail a check.", "The remaining notes are on the crystal's structure and ground state.", "The ground state's two gaps alone don't show whether spin–orbit coupling has inverted the bands.", "r²SCAN+rVV10 puts Cu's and Ag's filled d levels too high, so such a compound's gap is typically 0.6 to 1.1 eV too narrow, and can close."], "caution": "Some of these results are doubtful; see the notes after them.", "values": {"host_band_gap_eV": 0.9, "stable_charges": [0], "further_charges_may_be_stable": true, "transition_levels": []}, "structure": {"cell": {"a": 8.445, "b": 8.477, "c": 7.086, "beta": 125.56}, "sites": [["Cu", "4b", 0, 0.2242, 0], ["Cd", "2a", 0.4713, 0, 0.4572], ["Ge", "2a", 0.0076, 0, 0.4664], ["Te", "2a", 0.6253, 0, 0.1921], ["Te", "4b", 0.1309, 0.2377, 0.7524], ["S", "2a", 0.0962, 0, 0.2144]], "relaxed_in": "r²SCAN+rVV10", "starting_structure": "a calculated one from the Open Quantum Materials Database"}, "ground_state": {"method": "r²SCAN+rVV10", "program": "our DFT code", "energy_above_hull_meV_per_atom": 34, "magnetic_order": "none"}, "notes_on_the_results": {"notes": ["Charges from +2 to 0 were calculated, in a supercell of 48 atoms whose images lie 11.0 Å apart. There, at one mean-value k-point, away from Γ, VASP relaxed seven defect structures with PBEsol, and then, with r²SCAN+rVV10, the best at each charge that the defect held. A relaxation stops, often at its first step in the second functional, once it is predicted to gain under 4 meV more in the first or 8 meV in the second, and that gain is counted. One that runs out of steps may have up to 50 meV left. The size correction (after Kumagai and Oba) uses a static permittivity of 12.4 to 13.9 by axis, from our DFT code's perturbation theory with r²SCAN. That functional gives this crystal a direct gap of only 0.28 eV, so the permittivity is a rough one, from a coarse k-mesh that avoids the points of high symmetry. Of two sites it is on the one that is lowest at a charge of +2, by 0.02 eV in PBEsol. Its other charges were started only there, and on another site its levels may differ.", "VASP then ran DD-RSH-CAM on one of the defect's structures and on the perfect cell, with the atoms held. Those are the states that were stable in r²SCAN or might become so, and the hybrid hasn't tested any other charge. The valence-band top is the perfect cell's highest level, moved by r²SCAN's step from its k-point to the true top, and the gap of 0.9 eV is DD-RSH-CAM's by our DFT code. These values leave out spin–orbit coupling, which narrows the ground state's gap by 0.08 eV. DD-RSH-CAM's share of exact exchange falls from 100% at short range to 8% at long range, which is the inverse of the crystal's electronic permittivity, and is half way between at 0.4 Å. In our tests DD-RSH-CAM gives Cu₂O its measured gap, but makes those of CuCl, CuBr and CuI 0.5 to 0.8 eV too wide.", "The defect is neutral at every Fermi level, with no level found in the gap. No positive state was found to be stable in the gap. No negative state was found to be stable in the gap.", "Counting from the valence-band top, the study from r²SCAN+rVV10's energies, in HSE06's gap of 0.8 eV, has no level in the gap.", "At a charge of 0, its 2 nearest Cu (at first 2.60 Å away) move about 0.6 Å outwards, its nearest Ge (at first 2.63 Å away) moves about 0.55 Å inwards, and its nearest Cd (at first 2.84 Å away) moves about 0.55 Å outwards.", "No run was made at a negative charge, since the search stops where PBEsol shows no level of the defect's own for more electrons, so such a state isn't ruled out."]}, "run_times": {"this_property": ["Our DFT code, r²SCAN DFPT permittivity and Born charges with their ground state (8 atoms, 200 k-points, further k-points of its own for the field's response): 2.9 min on 16 vCPUs (AMD EPYC).", "Our DFT code, RPA@r²SCAN dielectric matrix at one q-point with its ground state (8 atoms, 4 k-points, 861 empty bands, 150 eV screening cutoff): 17 s on 16 vCPUs (AMD EPYC).", "Our DFT code, DD-RSH-CAM single point, 2 runs (8 atoms, 75 k-points): 70 s to 2.0 min each on 16 vCPUs.", "Our DFT code, DD-RSH-CAM's screened stand-in single point with band energies (8 atoms, 75 k-points, bands at 3 k-points): 2.1 min on 16 vCPUs (AMD EPYC).", "Our DFT code, r²SCAN single point, 2 runs (8 atoms): 8 s (48 k-points) and 20 s (200 k-points) on 4 vCPUs (AMD EPYC).", "Our DFT code, r²SCAN single point with band energies (8 atoms, 120 k-points, bands at 172 k-points): 15 s on 16 vCPUs (AMD EPYC).", "Our DFT code, r²SCAN single point with band energies, 2 runs (8 atoms): 13 s (120 k-points, bands at 10 k-points) and 16 s (100 k-points, bands at 4 k-points) on 4 vCPUs.", "Our DFT code, HSE06 single point with band energies, 2 runs (8 atoms, 75 k-points): 62 s (bands at 3 k-points) and 2.4 min (bands at 5 k-points) on 16 vCPUs.", "Our DFT code, HSE06 single point (8 atoms, 75 k-points): 70 s on 16 vCPUs (AMD EPYC).", "Our DFT code, r²SCAN DFPT permittivity and Born charges with their ground state (8 atoms, 45 k-points): 10 min on 4 vCPUs (Intel Xeon 6975P-C).", "Our DFT code, r²SCAN DFPT Γ-point phonons with their ground state (8 atoms, 45 k-points): 47 min on 4 vCPUs (Intel Xeon 6975P-C).", "pydefect, finite-size charge corrections, 4 runs: 2 to 3 s each on 4 vCPUs (AMD EPYC), summing to 11 s.", "Its runs, timed or not, include those on the perfect crystal, and the semilocal search for the defect's structures."]}}